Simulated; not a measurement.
{"formula": "BaMgO2", "space_group": "P4/nmm", "property": "point defect", "of": {"defect": "Mg on Ba's site"}, "method": {"name": "r²SCAN supercell at one k-point, searched from several starting structures in PBEsol, relaxed in VASP, given its energies by single points in our DFT code, corrected for its size, and set against HSE06's band edges", "program": "VASP 6.6.1 for the supercells' structures, with our DFT code for their energies, our DFT code for the band edges and the permittivity, and pydefect 0.10.1 for the correction", "known_error": "This sort of defect wasn't checked systematically, but donors' levels deeper than 0.1 eV were 0.4 eV from measured ones on average, and anion vacancies' 0.6 eV; formation energies were 0.5 eV off for Schottky and Frenkel pairs, nearly all in halides, and a like calculation of neutral oxygen vacancies was 0.8 eV off. All those tests but the oxygen vacancies' had VASP's energies for the supercells, and not our DFT code's. The cells weren't relaxed again in our DFT code, which would usually change the energies only slightly."}, "notes": ["Charges from +2 to −2 were calculated, in a supercell of 64 atoms whose images lie 11.1 Å apart. There, at one mean-value k-point, away from Γ, VASP relaxed 19 defect structures with PBEsol, and then, with r²SCAN, the best at each charge that the defect held. A relaxation stops, often at its first step in the second functional, once it is predicted to gain under 4 meV more in the first or 8 meV in the second, and that gain is counted. One that runs out of steps may have up to 50 meV left. The size correction (after Kumagai and Oba) uses a static permittivity of 19.3 to 19.4 by axis.", "O₂ is taken as no richer than at 1000 K and 1 bar, and all else is at 0 K.", "An electron that might trap itself beside it wasn't sought. Only the nearest neighbours are listed, so longer bonds may be left out. HSE06 often makes so wide a gap too narrow, by a few tenths of an eV or, in the widest, by over 2 eV, so levels may lie further from one edge or both than is given, and one just inside the true gap may be missed. The edges' error also passes into the formation energies of charged states, and of those with a shallow or localised carrier.", "The remaining notes are on the crystal's structure and ground state.", "The gap in r²SCAN is typically 20 to 30% too narrow, by our tests."], "caution": "Some of these results are doubtful; see the notes after them.", "structure": {"origin_choice": 2, "cell": {"a": 3.935, "c": 7.799}, "sites": [["Ba", "2c", 0.25, 0.25, 0.3227], ["Mg", "2c", 0.25, 0.25, 0.921], ["O", "2a", 0.75, 0.25, 0], ["O", "2c", 0.25, 0.25, 0.6609]], "relaxed_in": "r²SCAN", "starting_structure": "a calculated one from the Alexandria database"}, "values": {"host_band_gap_eV": 4.19, "stable_charges": [0], "transition_levels": [], "formation_energy_with_fermi_level_at_valence_band_top_eV": {"0": 2.0, "-1": 6.41}, "formation_energy_with_fermi_level_in_mid_gap_eV": 2.0, "growth_for_these_energies": {"favours_the_defect": "most", "chemical_potentials_from_elements_at_0_K_eV": {"Mg": -0.43, "Ba": 0.0}, "in_equilibrium_with": ["the phases into which the crystal would decompose, in its place", "solid BaO from the Materials Project", "solid MgO from the Materials Project"]}}, "ground_state": {"method": "r²SCAN", "program": "our DFT code", "energy_above_hull_meV_per_atom": 35, "magnetic_order": "none"}, "notes_on_the_results": {"notes": ["Aligned by the mean electrostatic potential, HSE06's valence-band top lies 0.80 eV below r²SCAN's, and its conduction-band bottom 0.25 eV above r²SCAN's, whose gap is 3.14 eV with the supercell's settings. Unless it is said below, a deep level stays put while those edges move, so its depth changes by that edge's shift.", "The formation energies and levels are from single points in our DFT code with r²SCAN, at the same k-point, on the structures that VASP relaxed: the perfect cell's and the defect's at charges of +2, 0, −1 and −2, and also as the trapped hole distorts it. The elements' energies are our DFT code's too, as the chemical potentials are. The structures, the spins, the orbitals that decide which states count and the relaxation that follows a capture are VASP's. So are r²SCAN's own gap and band edges above, and the energy by which the perfect crystal traps a carrier, which therefore compares only roughly with the energies here.", "No negative state was found to be stable in the gap (though the crossing (0/−1) lies only 0.23 eV inside the conduction band).", "At a charge of 0, it has 3 O at 1.97 Å, where Ba had 9 O at 2.64 to 3.19 Å and 1 Mg at 3.13 Å (of which 1 Mg is now 3.74 Å away and 6 O are now 3.46 to 4.09 Å away), and lies 0.9 Å off the site. At a charge of +1 the defect has the localised hole. It is shared by two O, which close from 2.77 to 2.62 Å and hold 38% and 28% of its orbital.", "These energies put the crystal 35 meV per atom above its competing phases of other formulas, so it is taken as level with them, which narrows the chemical potentials' range or fixes them.", "The following capture's numbers are only for information, and aren't settled, since the energy of one of its two charges isn't. At a charge of +1 the defect can capture an electron from the conduction-band bottom, which frees 3.44 eV. The atoms then move, by 1.7 amu^½ Å in mass-weighted distance, and give 0.90 eV to phonons, so the emission peaks at 2.54 eV. Of that relaxation, 0.37 eV is the correction for the cell's size, mostly for the ions' polarisation beyond it. The motion and its forces are only those within the cell. By the forces that set off that motion, the phonons' mean energy is 58 meV, and so the Huang–Rhys factor is 15. That makes the band 0.54 eV wide at half its height in the cold, and 0.60 eV at 300 K. The two states' parabolas cross 1.8 eV up, which is the classical barrier to capture without light. Any error in HSE06's gap passes into these energies.", "A hole traps itself beside it by 0.74 eV, and in the perfect crystal by 0.67 eV, both by VASP, so the defect hardly binds it, and the energy and levels at a charge of +1 aren't counted.", "These numbers aren't settled, and are only for information. With the Fermi level at the valence-band top, the formation energy came out at 2.52 eV at a charge of +2 and 1.25 eV at +1. A localised carrier's energy is from an orbital of the distorted cell without it, and moves with its band edge from r²SCAN to HSE06. Counted from the valence-band top, the runs put the level (+1/0) at 0.75 eV.", "With the Fermi level at the valence-band top, the formation energy is 11.54 eV at a charge of −2. By these runs that charge is never stable, and in a larger cell the defect may not keep it."]}, "run_times": {"this_property": ["Our DFT code, r²SCAN single point (8 atoms, 64 k-points): 3 s on 4 vCPUs (AMD EPYC).", "Our DFT code, HSE06 single point with band energies (8 atoms, 75 k-points, bands at 3 k-points): 34 s on 16 vCPUs (Intel Xeon).", "Our DFT code, r²SCAN single point with band energies (8 atoms, 144 k-points, bands at 4 k-points): 4 s on 4 vCPUs (AMD EPYC).", "Our DFT code, r²SCAN DFPT Γ-point phonons, permittivity and Born charges with their ground state (8 atoms, 64 k-points, further k-points of its own for the field's response): 36 s on 4 vCPUs (AMD EPYC).", "pydefect, finite-size charge corrections, 32 runs: 1 to 3 s each on 4 vCPUs, summing to 69 s.", "Our DFT code, r²SCAN single point, 6 runs (64 atoms, 1 k-point): from 30 s to 53 s (spin-polarised, charged cell) on 4 vCPUs (Intel Xeon), summing to 4.2 min.", "Our DFT code, r²SCAN single point with band energies (8 atoms, 144 k-points, bands at 18 k-points): 21 s on 4 vCPUs (Intel Xeon).", "Its runs, timed or not, include those on the perfect crystal, and any on an element, but not those behind its hull of competing phases."]}}